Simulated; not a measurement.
{"formula": "TlBiS2", "space_group": "R-3m", "property": "point defect", "of": {"defect": "Cr on Bi's site"}, "method": {"name": "DD-RSH-CAM supercell at one k-point, with the atoms held where r²SCAN+rVV10 left them after a search in PBEsol, and corrected for its size", "program": "Our DFT code for the hybrid's energies, with VASP 6.6.1 for the search and the defect's orbitals, our DFT code for the band gap and the permittivities, our DFT code for the step to the valence-band top, and pydefect 0.10.1 for the correction", "known_error": "Only four levels of V to Ni in semiconductors were checked, which were 0.5 eV from measured ones on average and up to 1.2. Any check of this hybrid's levels against measurement, here or in the notes, used r²SCAN's step from the supercell's highest filled level to the valence-band top. None was repeated with the hybrid's own step, which is used here. That step is calculated in our DFT code. Those checks against measurement, and any on this hybrid's levels in the notes, took its energies from VASP, and weren't repeated with our DFT code's, which are used here."}, "notes": ["Charges from +4 to −1 were calculated, in a supercell of 48 atoms whose images lie 11.3 Å apart. There, at one mean-value k-point, away from Γ, VASP relaxed 34 defect structures with PBEsol, and then, with r²SCAN+rVV10, the best at each charge that the defect held. A relaxation stops, often at its first step in the second functional, once it is predicted to gain under 4 meV more in the first or 8 meV in the second, and that gain is counted. One that runs out of steps may have up to 50 meV left. The size correction (after Kumagai and Oba) uses a static permittivity of 63 to 101 by axis.", "Only the nearest neighbours are listed, so longer bonds may be left out.", "The remaining notes are on the crystal's structure and ground state.", "The ground state's two gaps alone don't show whether spin–orbit coupling has inverted the bands.", "Without spin–orbit coupling, the gap in r²SCAN+rVV10 of a compound of Pb, Bi or Po can be far wider than the real one, as it is in PbTe and Bi₂Te₃.", "With spin–orbit coupling a gap in r²SCAN+rVV10 is usually too narrow, unless the bands are inverted, so it needn't be nearer the real one than the gap without."], "caution": "Some of these results are doubtful; see the notes after them.", "values": {"host_band_gap_eV": 0.68, "stable_charges": [0, -1], "transition_levels": [{"charges": "0/-1", "above_valence_band_eV": 0.45, "below_conduction_band_eV": 0.23}]}, "structure": {"cell": {"a": 4.095, "c": 22.098}, "sites": [["Tl", "3a", 0, 0, 0], ["Bi", "3b", 0, 0, 0.5], ["S", "6c", 0, 0, 0.2376]], "relaxed_in": "r²SCAN+rVV10", "starting_structure": "a measured one from the Crystallography Open Database"}, "ground_state": {"method": "r²SCAN+rVV10", "program": "our DFT code", "energy_above_hull_meV_per_atom": 0, "magnetic_order": "none"}, "notes_on_the_results": {"notes": ["VASP then ran DD-RSH-CAM on three of the defect's structures and on the perfect cell, with the atoms held. Those are the states that were stable in r²SCAN or might become so, with any other spin that lay lowest in PBEsol but that neither of the two could hold, and the hybrid hasn't tested any other charge. The valence-band top is the perfect cell's highest level, moved by DD-RSH-CAM's own step from its k-point to the true top, and the gap of 0.7 eV is DD-RSH-CAM's by our DFT code. These values leave out spin–orbit coupling, which narrows the ground state's gap by 0.52 eV. The step from the perfect cell's highest filled level to the valence-band top is 0.62 eV, by two DD-RSH-CAM runs in our DFT code on r²SCAN+rVV10's structures: the perfect supercell at its one k-point, and the crystal's own cell on a k-mesh. Having only one k-point shifts that level, usually downwards through the exact exchange, and counting the step from it cancels that error. DD-RSH-CAM's share of exact exchange falls from 100% at short range to 8% at long range, which is the inverse of the crystal's electronic permittivity, and is half way between at 0.4 Å. Our DFT code then ran each of VASP's DD-RSH-CAM supercells again, with its own PAW files, starting from VASP's spins, and sought no other spin. The hybrid's energies and forces, the potentials for its size corrections and the perfect cell's levels are all our DFT code's. VASP's runs give only the shapes and heights of the defect's orbitals, which decide whether a state counts, and the atoms' shares of the spin.", "As the Fermi level rises through the gap, the defect's charge goes from 0 to −1. (0/−1) lies 0.45 eV above the valence-band top and 0.23 eV below the conduction-band bottom. No positive state was found to be stable in the gap (though the crossing (+1/0) lies only 0.41 eV inside the valence band).", "Counting from the valence-band top, the study from r²SCAN+rVV10's energies, in HSE06's gap of 0.8 eV, has no level in the gap.", "At a charge of 0, with three unpaired electrons and 90% of the atoms' spin on one Cr, it has 6 S at 2.50 Å, where Bi had 6 S at 2.84 Å. At a charge of −1, with four unpaired electrons and 95% of the atoms' spin on one Cr, it has 6 S at 2.56 to 2.70 Å, where Bi had 6 S at 2.84 Å.", "At a charge of −1 at least one starting structure didn't settle, or rearranged the whole cell, and is left out. Where Cr has a partly filled d or f shell, its levels are less sure, since its structures and spins come from semilocal functionals, and a hybrid too can misplace such a shell."]}, "run_times": {"this_property": ["Our DFT code, r²SCAN DFPT permittivity and Born charges with their ground state (4 atoms, 392 k-points, further k-points of its own for the field's response): 15 s on 16 vCPUs (AMD EPYC).", "Our DFT code, RPA@r²SCAN dielectric matrix at one q-point with its ground state (4 atoms, 4 k-points, 960 empty bands, 150 eV screening cutoff): 5 s on 16 vCPUs (Intel Xeon).", "Our DFT code, DD-RSH-CAM single point (4 atoms, 196 k-points): 25 s on 16 vCPUs (Intel Xeon).", "Our DFT code, DD-RSH-CAM's screened stand-in single point with band energies (4 atoms, 196 k-points, bands at 1 k-point): 29 s on 16 vCPUs (AMD EPYC).", "Our DFT code, r²SCAN single point, 2 runs (4 atoms): 3 s (100 k-points) and 3 s (392 k-points) on 4 vCPUs (AMD EPYC).", "Our DFT code, r²SCAN single point with band energies, 2 runs (4 atoms, 256 k-points): 3 s (bands at 14 k-points) and 5 s (bands at 150 k-points) on 4 vCPUs (AMD EPYC).", "Our DFT code, HSE06 single point with band energies (4 atoms, 196 k-points, bands at 1 k-point): 44 s on 16 vCPUs (Intel Xeon).", "Our DFT code, r²SCAN single point with band energies (4 atoms, 196 k-points, bands at 4 k-points): 7 s on 4 vCPUs (Intel Xeon).", "Our DFT code, r²SCAN DFPT Γ-point phonons, permittivity and Born charges with their ground state (4 atoms, 392 k-points, further k-points of its own for the field's response): 30 s on 16 vCPUs (Intel Xeon).", "Our DFT code, r²SCAN DFPT Γ-point phonons with their ground state (4 atoms, 1,728 k-points): 38 s on 16 vCPUs (Intel Xeon).", "pydefect, finite-size charge corrections, 39 runs: 2 to 7 s each on 4 vCPUs, summing to 1.8 min.", "Our DFT code, DD-RSH-CAM single point of the perfect supercell for the step to the valence-band top (48 atoms, 1 k-point): 29 s on 16 vCPUs (Intel Xeon).", "Our DFT code, DD-RSH-CAM single point with band edges for the step to the valence-band top (4 atoms, 196 k-points): 18 s on 16 vCPUs (Intel Xeon).", "Our DFT code, DD-RSH-CAM single point of a supercell, 4 runs (48 atoms, 1 k-point): from 1.8 min to 14 min (spin-polarised) on 4 vCPUs (Intel Xeon), summing to 30 min.", "Its runs, timed or not, include those on the perfect crystal, and the semilocal search for the defect's structures."]}}